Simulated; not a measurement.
{"material": "amorphous SiO₂/largely crystalline HfO₂ with an oxide layer of 75% Y and 25% Sc", "family": "dipole layers between amorphous silica and largely crystalline hafnia", "design": {"dopant": "Y", "codopant": "Sc", "share": 25}, "added_cations_1e14_per_cm2": {"Sc": 1.81, "Y": 5.44}, "method": "Learned potentials made this structure. NEP89 quenched the two films, and PET-MAD relaxed them, and then, with every mass set to 25 u, melted the middle of the stack at 5000 K, held it at 3200 K for 4.5 ps, cooled it to 1400 K in 9 ps and then to 100 K, and relaxed it. r²SCAN at 500 eV (PAW, Γ point, dipole correction) then relaxed it for up to 12 steps, towards 0.12 eV/Å. Atoms tagged 0 stayed where the potentials put them, and those tagged 2 moved as one body. The undoped stacks' and crystalline oxides' values were calculated beforehand in the DFT code, with the same PAW files. A threshold shift is the vacuum step of a blank, which is the same stack with a layer of HfO₂, less this stack's.", "check_against_measurements": "This method missed its check: for six elements, differences between mean shifts were 0.32 V off, where 0.25 was allowed and predicting no change gives 0.44. That supports a large change's direction, and not its size. The other quantities are unchecked. Measured with Sc alone, in other stacks: −0.05 V for a whole film of its oxide, with fixed charge taken out (Adachi et al., ECS Transactions 11(4), 157, 2007). Measured with Y alone, in other stacks: −0.14 V for 0.1 nm of its oxide, and −0.22 V for 0.7 nm (Zheng et al., IEEE Transactions on Electron Devices, 2022).", "limits": "There is no silicon channel, gate metal or fixed charge, and the layer was put at the interface by hand. The potentials have no explicit long-range electrostatics. PET-MAD's energies favour large dipoles more than r²SCAN's do, so it probably exaggerates differences between layers. The slab's free faces can set its gap. The melt's height is fixed by an assumed volume for each oxide, which the added thickness mostly repeats.", "note": "This is one small glass. Its step scatters from glass to glass by 0.6 to 1.2 V, depending on the layer, so only the mean of many is a prediction. A state's shares are as the DFT code divides it among the atoms, and another division would give other shares.", "zero_of_the_shifts": "The blank only adds HfO₂ to HfO₂, which should shift nothing, yet its vacuum step lies 0.26 ± 0.05 V from that of the stack with no layer, for an unknown cause. So the zero of these shifts is unsure by about that much, and those from the blank were mostly more negative than the measured ones.", "threshold_shift_of_all_cells_V": {"mean": -0.371, "standard_error": 0.071, "cells": 128, "mean_from_the_stack_with_no_layer": -0.106}, "r2SCAN": {"vacuum_step_hafnia_less_silica_eV": -0.724, "slab_gap_eV": 4.02, "highest_filled_state_shares": {"O": 0.94, "Si": 0.0, "Hf": 0.06, "Sc": 0.0, "Y": 0.0}, "lowest_empty_state_shares": {"O": 0.46, "Si": 0.02, "Hf": 0.27, "Sc": 0.14, "Y": 0.11}, "threshold_shift_V": -0.303, "largest_force_left_eV_per_angstrom": 0.084, "dopants": {"Sc": {"effective_coordination_number": 4.78, "oxygen_bond_angstrom": 2.09, "share_of_its_oxygens_on_Si": 0.0, "share_of_its_oxygens_on_Hf": 0.9}, "Y": {"effective_coordination_number": 5.41, "oxygen_bond_angstrom": 2.292, "share_of_its_oxygens_on_Si": 0.46, "share_of_its_oxygens_on_Hf": 0.54}}, "Si_O_Si_bridges": 41, "oxygens_on_one_Si": 14, "O_O_bonds": 0}, "structure_from_the_learned_potentials": {"cell_angstrom": [10.5, 10.5, 29.0], "elements": "O Si O Si O O O O O O Si O Si O O O O Si O Si O O O Si O O Si O O O O Si Si Si O O Si O Si O O O O O O O Si Si Si O Si O Si Si O Si O O O O Si O Si Si O O O O O O Si O O Hf O O O O O O O Hf O O Hf O O Hf Hf Hf Hf O O O O O Hf O O O O O Hf O Hf Hf Hf O Hf O Hf Hf O O O Hf O Hf Hf O O O O Hf O O O O O O Hf O O Hf O O Hf O O Hf Hf O O O Sc Y O Y O O O O Y O Y Sc O Y O O O O O Y", "tags": "10001100010110110101101110011001111100011100111000100111100001000000010011211212221112221112221121211221212112211211211221221222211222112112221111111111111111111111", "positions_angstrom": [[1.218, 3.411, 10.202], [8.499, 0.38, 6.586], [6.005, 5.307, 8.178], [9.253, 5.872, 7.121], [5.65, 1.853, 12.028], [6.844, 3.512, 10.167], [2.183, 1.842, 8.366], [8.112, 10.235, 8.029], [0.698, 2.908, 6.446], [5.924, 9.134, 9.581], [9.8, 2.844, 7.293], [10.154, 5.478, 10.361], [1.005, 2.007, 9.472], [5.594, 0.103, 7.559], [1.099, 0.906, 10.63], [8.243, 2.027, 11.933], [1.512, 9.627, 8.035], [8.111, 7.697, 12.383], [10.091, 1.973, 8.63], [9.541, 6.915, 9.955], [4.397, 4.2, 9.967], [7.318, 10.379, 5.574], [6.875, 0.981, 9.88], [3.897, 5.544, 10.775], [7.433, 9.085, 12.675], [7.854, 5.862, 6.288], [1.434, 7.113, 6.271], [9.72, 7.677, 12.932], [3.126, 8.658, 9.894], [1.994, 0.681, 6.006], [9.397, 4.352, 7.659], [0.594, 8.165, 12.088], [8.981, 1.716, 13.362], [1.28, 0.707, 12.23], [2.667, 1.242, 12.875], [4.799, 6.788, 10.279], [5.011, 2.874, 6.371], [5.503, 6.865, 6.07], [4.252, 7.87, 6.078], [8.216, 7.286, 10.809], [4.698, 8.81, 11.972], [1.161, 9.609, 12.43], [9.069, 6.907, 8.384], [4.816, 9.271, 5.362], [0.196, 7.982, 10.507], [4.112, 5.312, 12.371], [5.811, 3.009, 15.614], [2.5, 8.381, 8.427], [2.096, 2.129, 6.762], [8.59, 2.023, 6.563], [4.698, 8.419, 10.396], [5.71, 4.23, 5.79], [5.738, 3.947, 9.054], [1.009, 4.808, 10.969], [5.857, 4.161, 14.446], [6.914, 2.114, 11.017], [0.914, 4.568, 12.547], [1.685, 7.072, 7.891], [0.053, 6.23, 6.153], [9.991, 10.393, 6.28], [1.025, 9.971, 6.505], [8.752, 5.325, 15.468], [6.66, 10.376, 8.741], [6.28, 5.552, 6.577], [3.852, 8.416, 7.545], [5.303, 1.534, 5.489], [3.381, 3.003, 6.337], [5.571, 2.79, 7.915], [1.128, 8.597, 5.676], [10.49, 1.242, 13.048], [5.718, 0.02, 5.936], [2.946, 6.941, 5.586], [2.544, 5.955, 15.007], [0.78, 0.591, 17.907], [6.381, 9.269, 21.818], [5.333, 1.62, 14.93], [6.452, 9.941, 17.154], [6.379, 4.022, 21.819], [4.246, 9.494, 14.601], [8.132, 3.696, 23.63], [8.131, 8.948, 23.631], [4.629, 5.137, 22.113], [5.82, 8.31, 18.985], [0.903, 10.278, 19.796], [0.752, 4.177, 18.532], [9.88, 9.27, 21.814], [1.138, 1.254, 23.578], [8.13, 10.385, 22.104], [3.251, 1.664, 19.548], [2.865, 6.484, 19.396], [9.264, 3.345, 16.179], [9.883, 1.296, 21.623], [4.632, 1.254, 23.577], [2.877, 4.024, 21.82], [9.178, 3.066, 14.238], [9.41, 4.623, 17.878], [4.631, 10.384, 22.105], [4.548, 0.148, 19.94], [1.128, 3.694, 23.638], [5.214, 6.99, 15.203], [8.219, 9.914, 19.984], [6.38, 6.547, 21.628], [2.88, 7.8, 23.209], [7.371, 4.688, 19.683], [2.879, 2.547, 23.205], [6.595, 6.546, 19.491], [9.88, 2.55, 23.206], [4.828, 3.62, 16.804], [6.836, 5.928, 14.926], [1.126, 8.947, 23.632], [1.13, 5.135, 22.112], [2.893, 4.402, 16.111], [8.602, 7.247, 19.06], [2.882, 1.3, 21.617], [4.527, 3.06, 19.504], [8.919, 6.613, 17.127], [4.626, 3.694, 23.633], [9.938, 8.707, 19.668], [6.213, 3.49, 18.565], [9.883, 4.019, 21.819], [8.123, 1.257, 23.575], [6.862, 1.713, 18.737], [1.136, 6.507, 23.581], [1.129, 10.386, 22.104], [1.233, 5.297, 20.059], [2.885, 6.55, 21.625], [2.878, 9.275, 21.823], [9.88, 6.546, 21.628], [8.132, 6.506, 23.583], [6.632, 6.133, 17.415], [6.418, 10.326, 19.17], [6.378, 1.297, 21.619], [4.631, 8.944, 23.631], [6.381, 7.798, 23.21], [1.519, 9.965, 16.309], [0.889, 3.882, 16.361], [9.88, 7.802, 23.207], [4.703, 5.763, 19.867], [7.866, 7.868, 15.924], [6.378, 2.549, 23.203], [8.132, 5.136, 22.11], [4.63, 6.504, 23.587], [3.472, 7.584, 17.685], [7.215, 3.086, 16.48], [5.471, 8.036, 16.972], [3.757, 7.47, 13.604], [7.375, 6.483, 13.166], [3.155, 0.71, 15.344], [1.656, 7.227, 12.855], [0.207, 6.945, 16.297], [2.844, 1.118, 17.648], [2.574, 4.983, 18.037], [4.05, 3.131, 12.935], [3.048, 2.944, 14.832], [0.438, 5.86, 14.2], [1.584, 8.122, 17.082], [2.307, 5.707, 10.504], [8.38, 10.068, 16.188], [1.202, 2.369, 19.105], [9.911, 9.387, 17.759], [1.156, 7.691, 19.022], [9.747, 1.496, 16.911], [8.108, 0.669, 14.275], [5.86, 10.369, 13.28]]}, "structure_after_r2SCAN": {"cell_angstrom": [10.5, 10.5, 29.0], "elements": "O Si O Si O O O O O O Si O Si O O O O Si O Si O O O Si O O Si O O O O Si Si Si O O Si O Si O O O O O O O Si Si Si O Si O Si Si O Si O O O O Si O Si Si O O O O O O Si O O Hf O O O O O O O Hf O O Hf O O Hf Hf Hf Hf O O O O O Hf O O O O O Hf O Hf Hf Hf O Hf O Hf Hf O O O Hf O Hf Hf O O O O Hf O O O O O O Hf O O Hf O O Hf O O Hf Hf O O O Sc Y O Y O O O O Y O Y Sc O Y O O O O O Y", "tags": "10001100010110110101101110011001111100011100111000100111100001000000010011211212221112221112221121211221212112211211211221221222211222112112221111111111111111111111", "positions_angstrom": [[1.179, 3.536, 9.993], [8.499, 0.38, 6.586], [6.005, 5.307, 8.178], [9.253, 5.872, 7.121], [5.738, 1.935, 11.951], [6.902, 3.565, 10.102], [2.183, 1.842, 8.366], [8.112, 10.235, 8.029], [0.698, 2.908, 6.446], [5.928, 9.16, 9.585], [9.8, 2.844, 7.293], [10.158, 5.595, 10.487], [1.001, 2.057, 9.442], [5.594, 0.103, 7.559], [1.132, 0.984, 10.611], [8.401, 2.117, 11.718], [1.512, 9.627, 8.035], [8.017, 7.773, 12.35], [10.091, 1.973, 8.63], [9.486, 6.977, 9.961], [4.42, 4.21, 10.001], [7.318, 10.379, 5.574], [6.885, 1.011, 9.837], [3.897, 5.625, 10.684], [7.464, 9.228, 12.652], [7.854, 5.862, 6.288], [1.434, 7.113, 6.271], [9.629, 7.697, 12.868], [3.116, 8.693, 9.89], [1.994, 0.681, 6.006], [9.397, 4.352, 7.659], [0.495, 8.204, 12.026], [9.095, 1.916, 13.179], [1.323, 0.713, 12.187], [2.777, 1.137, 12.761], [4.821, 6.843, 10.181], [5.011, 2.874, 6.371], [5.503, 6.865, 6.07], [4.252, 7.87, 6.078], [8.135, 7.349, 10.772], [4.68, 8.858, 11.942], [1.075, 9.635, 12.42], [9.069, 6.907, 8.384], [4.816, 9.271, 5.362], [0.095, 8.112, 10.439], [4.062, 5.454, 12.282], [5.721, 3.066, 15.344], [2.5, 8.381, 8.427], [2.096, 2.129, 6.762], [8.59, 2.023, 6.563], [4.689, 8.459, 10.37], [5.71, 4.23, 5.79], [5.738, 3.947, 9.054], [1.073, 4.872, 10.871], [5.713, 4.182, 14.136], [6.994, 2.169, 10.938], [1.199, 4.482, 12.412], [1.685, 7.072, 7.891], [0.053, 6.23, 6.153], [9.991, 10.393, 6.28], [1.025, 9.971, 6.505], [8.68, 5.451, 15.16], [6.66, 10.376, 8.741], [6.28, 5.552, 6.577], [3.852, 8.416, 7.545], [5.303, 1.534, 5.489], [3.381, 3.003, 6.337], [5.571, 2.79, 7.915], [1.128, 8.597, 5.676], [10.607, 1.371, 13.017], [5.718, 0.02, 5.936], [2.946, 6.941, 5.586], [2.446, 6.044, 14.794], [0.74, 0.794, 17.616], [6.282, 9.519, 21.411], [5.259, 1.664, 14.705], [6.453, 10.332, 16.729], [6.28, 4.272, 21.412], [4.362, 9.484, 14.706], [8.033, 3.946, 23.223], [8.032, 9.197, 23.224], [4.53, 5.386, 21.706], [5.796, 8.57, 18.425], [0.813, 10.464, 19.462], [0.673, 4.343, 18.21], [9.781, 9.52, 21.408], [1.039, 1.504, 23.171], [8.031, 10.635, 21.698], [3.253, 1.961, 19.197], [2.768, 6.709, 19.001], [9.181, 3.455, 15.898], [9.784, 1.545, 21.217], [4.533, 1.504, 23.17], [2.778, 4.273, 21.413], [9.313, 3.345, 13.92], [9.313, 4.712, 17.566], [4.532, 10.634, 21.699], [4.493, 0.406, 19.518], [1.029, 3.944, 23.231], [5.035, 6.929, 15.111], [8.134, 10.139, 19.567], [6.281, 6.796, 21.221], [2.781, 8.05, 22.803], [7.392, 5.024, 19.47], [2.78, 2.797, 22.798], [6.486, 6.822, 19.099], [9.782, 2.799, 22.799], [4.768, 3.709, 16.524], [6.676, 5.902, 14.828], [1.027, 9.197, 23.225], [1.031, 5.384, 21.706], [2.856, 4.499, 15.852], [8.491, 7.478, 18.692], [2.784, 1.55, 21.211], [4.545, 3.342, 19.18], [8.813, 6.708, 16.827], [4.527, 3.944, 23.227], [9.842, 8.876, 19.341], [6.255, 3.824, 18.264], [9.784, 4.269, 21.412], [8.024, 1.507, 23.168], [6.894, 2.029, 18.416], [1.037, 6.756, 23.175], [1.03, 10.636, 21.698], [1.114, 5.528, 19.668], [2.786, 6.8, 21.218], [2.78, 9.524, 21.416], [9.781, 6.796, 21.221], [8.033, 6.756, 23.176], [6.682, 5.908, 17.138], [6.377, 10.634, 18.741], [6.279, 1.546, 21.212], [4.532, 9.194, 23.224], [6.282, 8.048, 22.803], [1.449, 10.177, 15.988], [0.82, 4.057, 16.043], [9.782, 8.052, 22.8], [4.624, 6.026, 19.458], [7.62, 7.975, 15.768], [6.279, 2.799, 22.796], [8.033, 5.386, 21.703], [4.531, 6.753, 23.18], [3.298, 7.855, 17.342], [7.159, 3.246, 16.098], [5.247, 8.492, 16.425], [3.661, 7.447, 13.491], [7.155, 6.634, 13.09], [3.117, 0.834, 15.138], [1.561, 7.207, 12.672], [0.084, 7.08, 15.969], [2.791, 1.371, 17.312], [2.518, 5.138, 17.733], [4.003, 3.22, 12.712], [2.989, 3.029, 14.572], [0.346, 5.75, 14.015], [1.39, 8.336, 16.768], [2.332, 5.783, 10.319], [8.397, 10.17, 15.87], [1.173, 2.566, 18.795], [9.923, 9.545, 17.409], [1.032, 7.876, 18.707], [9.695, 1.649, 16.631], [8.155, 0.96, 14.1], [5.822, 10.458, 13.166]]}, "run_times": ["melt and quench of 2 cells with the learned potential PET-MAD, 64 runs (164 atoms): 2,374 to 6,176 s each on 4 vCPUs (AMD EPYC, Intel Xeon).", "r²SCAN relaxation, 128 runs (164 atoms): 116 to 1,543 s each on 16 vCPUs (AMD EPYC, Intel Xeon).", "HSE06 single point, 4 runs (164 atoms): 417 to 856 s each on 16 vCPUs (AMD EPYC, Intel Xeon)."]}